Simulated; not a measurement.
{"formula": "ScTi3Sn2N2", "space_group": "P3m1", "property": "orbital make-up of the electronic states", "method": {"name": "r²SCAN, with Löwdin's projections of the states", "program": "our DFT code", "known_error": "In our tests on 61 crystals, our DFT code and VASP agreed within 0.05 eV on a centre and 1 point on a share nine times in ten, but another choice of orbitals often changes a share by 10 to 60% of itself, and typically moves a centre by 0.1 eV, or by 0.3 for an early metal's d and 0.7 for a metal's p."}, "notes": ["Our DFT code projects the states on free atoms' orbitals, made orthogonal by Löwdin's method, and our own script averages over energy, so counts and shares are approximate.", "A shell's centre is the mean energy of the middle 80% of its filled states, over all its element's atoms, and its marks are the means around their 10% and 90% points. Its count includes its share of the bonds, so a formally empty shell has one too.", "What a shell has below the lowest energy that is counted, as in the 2s bands of N, O and F, is left out, so its count can be short.", "Energies are from the Fermi level, and states are counted down to −12 eV, or −17 for Sn 5s. A shell may have gaps between its marks, so its centre is a mean and needn't be a level. Weight in a distant band can pull a mark far out, and the centre too.", "Densities of states are of both spins, and are converged to about 5%, except beside narrow peaks and in dips. Those at the Fermi level are averaged over about 0.1 eV, so beside a steep edge they take in its tail.", "The rest of the states lies in shells that aren't named, such as most elements' outer s, or in no orbital, as between the atoms. Most metals' empty p shells aren't projected on, so their neighbours' counts and shares take in part of that weight.", "The d shell of Sc is wide enough to take in part of the neighbours' states, so its weight in the filled states and at the Fermi level can be too high.", "These states are calculated without spin–orbit coupling, which would split Sn 5p."], "values": {"filled_shells": {"Sc 3d": {"electrons_per_atom": 1.8, "centre_eV": -2.92, "lower_mark_eV": -6.0, "upper_mark_eV": -0.5}, "Ti 3d": {"electrons_per_atom": 2.8, "centre_eV": -2.6, "lower_mark_eV": -6.0, "upper_mark_eV": -0.3}, "Sn 5s": {"electrons_per_atom": 1.4, "centre_eV": -7.89, "lower_mark_eV": -10.8, "upper_mark_eV": -3.6}, "Sn 5p": {"electrons_per_atom": 2.9, "centre_eV": -3.62, "lower_mark_eV": -8.2, "upper_mark_eV": -1.5}, "N 2p": {"electrons_per_atom": 4.2, "centre_eV": -5.35, "lower_mark_eV": -6.4, "upper_mark_eV": -4.3}}, "states_at_the_fermi_level_per_eV_per_atom": 0.58, "mean_states_per_eV_per_atom_in_ranges_from_the_fermi_level": {"−1.5 to 0 eV": 0.39, "−0.3 to 0 eV": 0.53, "0 to 0.3 eV": 0.66, "0 to 1.5 eV": 0.72}, "shares_at_the_fermi_level_percent": {"Ti 3d": 69, "Sc 3d": 12, "Sn 5p": 11, "N 2p": 3, "Sn 5s": 2, "the rest": 4}, "states_at_the_fermi_level_per_eV_per_atom_of_its_element": {"Sc 3d": 0.54, "Ti 3d": 1.06, "Sn 5s": 0.042, "Sn 5p": 0.26, "N 2p": 0.065}}, "structure": {"cell": {"a": 3.182, "c": 13.685}, "sites": [["Sc", "1a", 0, 0, 0], ["Ti", "1a", 0, 0, 0.3475], ["Ti", "1b", "1/3", "2/3", 0.4988], ["Ti", "1b", "1/3", "2/3", 0.8329], ["Sn", "1a", 0, 0, 0.6669], ["Sn", "1b", "1/3", "2/3", 0.1792], ["N", "1c", "2/3", "1/3", 0.4228], ["N", "1c", "2/3", "1/3", 0.9123]], "relaxed_in": "r²SCAN", "starting_structure": "a calculated one from the Open Quantum Materials Database"}, "ground_state": {"method": "r²SCAN", "program": "our DFT code", "energy_above_hull_meV_per_atom": 36, "magnetic_order": "none"}, "notes_on_the_results": {"notes": ["Within 1.5 eV of the Fermi level the density of states, per eV and atom and averaged over about 0.1 eV, is highest (1.16) at +1.15 eV. Within 1.5 eV of the Fermi level it is lowest (0.29) at −0.95 eV."]}, "run_times": {"this_property": ["Our DFT code, r²SCAN single point with density of states (8 atoms, 507 k-points, 2,880-point k-mesh for the density of states): 22 s on 16 vCPUs (AMD EPYC)."]}}